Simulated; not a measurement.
{"formula": "HfTe3O8", "space_group": "Ia-3", "property": "point defect", "of": {"defect": "O vacancy", "site": ["O", "16c", 0.1671, 0.1671, 0.1671]}, "method": {"name": "r²SCAN supercell at one k-point, searched from several starting structures in PBEsol, corrected for its size, and set against HSE06's band edges", "program": "VASP 6.6.1, with our DFT code for the band edges and the permittivity, and pydefect 0.10.1 for the correction", "known_error": "Seven anion vacancies' levels were 0.6 eV from measured ones on average; formation energies were 0.5 eV off for Schottky and Frenkel pairs, nearly all in halides, and a like calculation of neutral oxygen vacancies was 0.8 eV off."}, "notes": ["The band edges are HSE06's, by our DFT code, 5.2 eV apart. Aligned by the mean electrostatic potential, HSE06's valence-band top lies 0.51 eV below r²SCAN's, and its conduction-band bottom 0.33 eV above r²SCAN's, whose gap is 4.39 eV with the supercell's settings. These values leave out spin–orbit coupling, which narrows the ground state's gap by 0.14 eV. Unless it is said below, a deep level stays put while those edges move, so its depth changes by that edge's shift.", "Only the nearest neighbours are listed, so longer bonds may be left out.", "The remaining notes are on the crystal's structure and ground state.", "The gap in r²SCAN is typically 20 to 30% too narrow, by our tests.", "With spin–orbit coupling a gap in r²SCAN is usually too narrow, so it needn't be nearer the real one than the gap without."], "caution": "Some of these results are doubtful; see the notes after them.", "values": {"stable_charges": null, "transition_levels": null, "formation_energy_with_fermi_level_at_valence_band_top_eV": null, "formation_energy_with_fermi_level_in_mid_gap_eV": null}, "structure": {"cell": {"a": 11.356}, "sites": [["Hf", "8a", 0, 0, 0], ["Te", "24d", 0.203, 0, 0.25], ["O", "16c", 0.1671, 0.1671, 0.1671], ["O", "48e", 0.0635, 0.139, 0.5989]], "relaxed_in": "r²SCAN", "starting_structure": "a measured one from the Crystallography Open Database"}, "ground_state": {"method": "r²SCAN", "program": "our DFT code", "energy_above_hull_meV_per_atom": 0, "magnetic_order": "none"}, "notes_on_the_results": {"notes": ["By its imaginary polar vibration the perfect crystal would distort at 0 K, and these numbers are for the undistorted form.", "Charges from +2 to −4 were calculated, in a supercell of 48 atoms whose images lie 9.8 Å apart. There, at one mean-value k-point, away from Γ, VASP relaxed 18 defect structures with PBEsol, and then, with r²SCAN, the best at each charge that the defect held. A relaxation stops, often at its first step in the second functional, once it is predicted to gain under 4 meV more in the first or 8 meV in the second, and that gain is counted. One that runs out of steps may have up to 50 meV left. The size correction (after Kumagai and Oba) uses a static permittivity taken as over 200. In our DFT code's perturbation theory with r²SCAN a polar vibration is imaginary, at 62i cm⁻¹, so the crystal has no static permittivity of its own, and that vibration is taken as real and very soft. Of two sites it is on the one that is lowest at a charge of +2, by 0.77 eV in PBEsol. Its other charges were started only there, and on another site its levels may differ.", "The defect's levels aren't settled, since at a charge of −4 the whole cell rearranged. Started from the same rearrangement, the perfect supercell gains nothing that matters in PBEsol, so the rearrangement is the defect's own, and reaches too far for this cell.", "The study goes on without counting those runs of the defect, so none of the numbers below is settled. That leaves no calculated state at a charge of −4, though one there may be stable. It may lie far lower, so any formation energy below may be far too high, and any charge beyond those that were calculated is a guess. As the Fermi level rises through the gap, the defect's charge goes from +2 to 0, then −2, then −3. (+2/0) lies 2.88 eV above the valence-band top and 2.36 eV below the conduction-band bottom. It takes more than one electron at once (negative U), and there the charge +1 lies 0.34 eV higher. (0/−2) lies 3.71 eV above the valence-band top and 1.52 eV below the conduction-band bottom. It takes more than one electron at once (negative U), and there the charge −1 lies 0.38 eV higher. (−2/−3) lies 4.16 eV above the valence-band top and 1.07 eV below the conduction-band bottom.", "At a charge of +2, its 3 nearest Te (at first 2.16 Å away) move about 0.35 Å outwards, and its 3 nearest O (at first 2.61 Å away) move about 0.05 Å inwards. At a charge of 0, its 3 nearest Te (at first 2.16 Å away) move by up to 0.5 Å outwards and 0.7 Å inwards, and its 3 nearest O (at first 2.61 Å away) move by under 0.05 Å on average. At a charge of −2, one Te atom nearby moves 1.3 Å towards the site, and then has 2 O at 1.95 to 1.99 Å. At a charge of −3, with one unpaired electron and 69% of the atoms' spin on one Te and one O, one Te atom nearby moves 1.3 Å towards the site, and then has 2 O at 2.03 to 2.33 Å.", "Formation energy, not settled: 0.84 eV with the Fermi level in mid-gap (−4.40 eV at the valence-band top and −2.76 eV at the conduction-band bottom), under the conditions of growth that favour the defect most, with a chemical potential, counted from the element at 0 K, of −1.64 eV for O, in equilibrium with elemental Te and solid HfO₂ from the Materials Project. Under the conditions that favour it least, it costs 0.54 eV more. Where the energy is below zero, the defect would form until it had moved the Fermi level.", "At a charge of +1 the defect can capture an electron from the conduction-band bottom, which frees 2.70 eV. Its luminescence isn't settled, since its levels aren't, so these numbers are only for information. The atoms then move, by 6.4 amu^½ Å in mass-weighted distance, and give 1.40 eV to phonons, so the emission peaks at 1.30 eV. Of that relaxation, 0.48 eV is the correction for the cell's size, mostly for the ions' polarisation beyond it. The motion and its forces are only those within the cell. By the forces that set off that motion, the phonons' mean energy is 44 meV, and so the Huang–Rhys factor is 32. That makes the band 0.58 eV wide at half its height in the cold, and 0.70 eV at 300 K. The two states' parabolas cross 0.30 eV up, which is the classical barrier to capture without light. Any error in HSE06's gap passes into these energies. This capture is at the level (+1/0), 2.54 eV above the valence-band top and 2.70 eV below the conduction-band bottom. That isn't among the levels above, since the state at a charge of +1 misses being stable by 0.34 eV where it comes nearest. In that state, with one unpaired electron and 58% of the atoms' spin on one Te, its 3 nearest Te (at first 2.16 Å away) move by up to 0.4 Å outwards and 0.3 Å inwards, and its 3 nearest O (at first 2.61 Å away) move by under 0.05 Å on average.", "At a charge of −4 at least one starting structure didn't settle, or rearranged the whole cell, and is left out. At a charge of −3 the defect has more electrons than its kind usually holds. The extra electrons may be trapped on the host's atoms beside it, and no run shows whether they would be lower if trapped far away.", "These further numbers aren't settled. A state at a charge of −4 isn't counted, since the whole cell rearranged. If it is counted, then by r²SCAN's own states, at +2, +1, 0, −1, −2, −3 and −4, (0/−4) lies 1.73 eV below the conduction-band bottom.", "The remaining notes are on the crystal's structure and ground state.", "The ground state's band edges weren't searched for again with spin–orbit coupling, so its gap with that may be too wide."]}, "run_times": {"this_property": ["Our DFT code, r²SCAN single point (48 atoms, 3×3×3 k-mesh): 19 s on 4 vCPUs (AMD EPYC).", "Our DFT code, HSE06 single point (48 atoms, 2×2×2 k-mesh): 1.9 min on 16 vCPUs (AMD EPYC).", "Our DFT code, r²SCAN single point with band energies (48 atoms, 3×3×3 k-mesh, bands at 4 k-points): 11 s on 16 vCPUs (AMD EPYC).", "Our DFT code, r²SCAN DFPT Γ-point phonons, permittivity and Born charges with their ground state (48 atoms, 3×3×3 k-mesh, further k-points of its own for the field's response): 3.5 min on 16 vCPUs (AMD EPYC).", "pydefect, finite-size charge corrections, 22 runs: 2 to 3 s each on 4 vCPUs, summing to 52 s.", "Its runs, timed or not, include those on the perfect crystal, and any on an element, but not those behind its hull of competing phases."]}}